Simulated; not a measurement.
{"formula": "V3Si2", "space_group": "P4/mbm", "property": "Bader charges", "method": {"name": "r²SCAN, with Bader's analysis of the density", "program": "our DFT code", "known_error": "In our tests on over 100 crystals, our DFT code's and VASP's mean charges of an element differed by 0.01 e in the median, and by about 0.3 e at most, in perchlorates, where our DFT code's match a calculation with all the electrons."}, "notes": ["Sites are numbered by element in the order of the structure's list, and are given only where an element's atoms differ by 0.05 e or more.", "A Bader charge is not an oxidation state: in a salt it's usually smaller, and in an alloy it also counts how the atoms share the space.", "Our own script averages the atoms' charges, and gives any maximum of the density on a bond between two like atoms of a non-metal or metalloid to those atoms.", "Electrons between the atoms, as in an electride, count as an atom's unless the density has a maximum there.", "The remaining notes are on the crystal's structure and ground state.", "r²SCAN can give a metal moments that are too large, or that the real one lacks, and can choose the wrong order."], "structure": {"cell": {"a": 6.346, "c": 3.239}, "sites": [["V", "2a", 0, 0, 0], ["V", "4h", 0.17, 0.67, 0.5], ["Si", "4g", 0.3695, 0.8695, 0]], "relaxed_in": "r²SCAN", "starting_structure": "a calculated one from the Open Quantum Materials Database"}, "values": {"mean_charges_e": {"V": 0.77, "Si": -1.16}, "charges_of_unlike_sites_e": {"V1": 0.73, "V2": 0.8}, "mean_basin_volumes_Å3": {"V": 11.0, "Si": 16.1}}, "ground_state": {"method": "r²SCAN", "program": "our DFT code", "energy_above_hull_meV_per_atom": 66, "magnetic_order": "ferromagnetic"}, "run_times": {"this_property": ["Our DFT code, r²SCAN single point with Bader charges (10 atoms, 640 k-points, spin-polarised): 2.2 min on 4 vCPUs (AMD EPYC)."]}}